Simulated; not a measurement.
{"formula": "Sr4BiPO", "space_group": "I4mm", "property": "Raman spectrum", "method": {"name": "harmonic modes at Γ, from force constants by displacements in r²SCAN+rVV10, and Born charges and Raman tensors by perturbation theory in r²SCAN, with Placzek's formula for a powder's areas at 532 nm and 300 K, off resonance", "program": "The DFT code, with our own scripts for the modes, their symmetries and their areas", "known_error": "In our tests on 40 insulators, half of 110 measured Raman lines were met within 1.4%, and nine in ten within 7%; the line of largest area was the one that is measured strongest in 8 of 10 crystals (whose spectra we took from memory), and no efficiency was set against a measured one."}, "notes": ["Strongest means of largest area. Widths aren't calculated, and a narrow line may stand taller.", "Only a few kinds of bond are examined in naming a mode's motion, so it may also stretch others.", "The vibrations are calculated without spin–orbit coupling, which can shift them with such heavy atoms.", "Stability away from Γ wasn't calculated.", "The remaining notes are on the crystal's structure and ground state.", "Without spin–orbit coupling, the gap in r²SCAN+rVV10 of a compound of Pb, Bi or Po can be far wider than the real one, as it is in PbTe and Bi₂Te₃.", "With spin–orbit coupling a gap in r²SCAN+rVV10 is usually too narrow, so it needn't be nearer the real one than the gap without."], "caution": "Some of these results are doubtful; see the notes after them.", "structure": {"cell": {"a": 4.863, "c": 17.161}, "sites": [["Sr", "2a", 0, 0, 0], ["Sr", "2a", 0, 0, 0.3554], ["Sr", "4b", 0, 0.5, 0.1578], ["Bi", "2a", 0, 0, 0.8043], ["P", "2a", 0, 0, 0.5336], ["O", "2a", 0, 0, 0.142]], "relaxed_in": "r²SCAN+rVV10", "starting_structure": "a calculated one from the Alexandria database"}, "values": {"lines_allowed_by_symmetry": 12, "strongest_line_cm-1": 97, "strongest_line_percent_of_area": 35, "strongest_line_efficiency_1e-9_per_cm_per_sr": 280, "total_efficiency_1e-9_per_cm_per_sr": 790, "lines": [{"frequency_cm-1": 60, "symmetry": "E", "area_percent_of_strongest": 8, "kinetic_energy_and_motion": "Sr 70%, Bi 30%"}, {"frequency_cm-1": 72, "symmetry": "E", "area_percent_of_strongest": 4, "kinetic_energy_and_motion": "Sr 70%, Bi 18%"}, {"frequency_cm-1": 84, "symmetry": "B1", "area_percent_of_strongest": 16, "kinetic_energy_and_motion": "Sr 100%"}, {"frequency_cm-1": 97, "symmetry": "E", "area_percent_of_strongest": 100, "kinetic_energy_and_motion": "Sr 80%, Bi 18%"}, {"frequency_cm-1": 98, "symmetry": "A1", "area_percent_of_strongest": 14, "kinetic_energy_and_motion": "Sr 61%, Bi 37%"}, {"frequency_cm-1": 109, "symmetry": "A1", "area_percent_of_strongest": 25, "kinetic_energy_and_motion": "Sr 66%, Bi 28%"}, {"frequency_cm-1": 137, "symmetry": "E", "area_percent_of_strongest": 2, "kinetic_energy_and_motion": "P 70%, Sr 29%"}, {"frequency_cm-1": 165, "symmetry": "E", "area_percent_of_strongest": 6, "kinetic_energy_and_motion": "Sr 83%"}, {"frequency_cm-1": 173, "symmetry": "A1", "area_percent_of_strongest": 64, "kinetic_energy_and_motion": "Sr 96%"}, {"frequency_cm-1": 224, "symmetry": "A1", "area_percent_of_strongest": 24, "kinetic_energy_and_motion": "P 90%"}, {"frequency_cm-1": 303, "symmetry": "A1", "area_percent_of_strongest": 7, "kinetic_energy_and_motion": "O 90%; stretches Sr–O"}, {"frequency_cm-1": 331, "symmetry": "E", "area_percent_of_strongest": 11, "kinetic_energy_and_motion": "O 89%; stretches Sr–O"}], "optical_modes_by_where_symmetry_allows_them": {"Raman": "B1", "Raman and infrared": "5A1 + 6E"}, "mean_electronic_permittivity": 7.16}, "ground_state": {"method": "r²SCAN+rVV10", "program": "dft", "energy_above_hull_meV_per_atom": 3, "magnetic_order": "none"}, "notes_on_the_results": {"notes": ["For the three strongest lines, the sites with at least 15% of the kinetic energy are: Sr2 (71%) and Bi (18%) in the E line at 97 cm⁻¹; Sr1 (59%) and Sr3 (37%) in the A1 line at 173 cm⁻¹; Sr3 (29%), Bi (28%), Sr2 (21%) and Sr1 (17%) in the A1 line at 109 cm⁻¹. An element's sites are numbered in the structure's order.", "With a least direct gap of only 1.43 eV in r²SCAN+rVV10, the Raman strengths are rough, and in our test a gap of 1.2 eV gave ZnO the wrong strongest line. They grow fast as a gap narrows, so any error in the gap shows in them, and a laser of 2.33 eV that is near the real gap, or above it, gives other strengths, by resonance.", "Polar modes are given at their transverse frequencies, with only the Raman area that is scattered within about 15 cm⁻¹ of those. Their longitudinal and oblique waves scatter at other frequencies, up to 366 cm⁻¹, and are left out of the lines, the total and the shares."]}, "run_times": {"this_property": ["r²SCAN+rVV10 finite-difference Γ-point phonons with their ground state (7 atoms, 147 k-points): 52 s on 16 vCPUs (AMD EPYC).", "r²SCAN DFPT permittivity and Born charges with their ground state (7 atoms, 147 k-points, 1,176-point k-mesh for the density and further k-points of its own for the field's response): 52 s on 16 vCPUs (AMD EPYC).", "r²SCAN DFPT Raman tensors and χ⁽²⁾ with their ground state (7 atoms, 5×5×5 k-mesh, 12×12×12 k-mesh for the density and further k-points of its own for the field's response): 6.9 min on 16 vCPUs (AMD EPYC).", "Together these used 2.3 vCPU-hours."]}}